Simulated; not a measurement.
{"formula": "TiAgIn", "space_group": "Cmcm", "property": "magnetic moments under pressure", "method": {"name": "r²SCAN, from cells of slightly less and more volume with the shape and atoms relaxed, at 0 K", "program": "dft", "known_error": "In our tests of r²SCAN on three strongly magnetic metals, the net moment's fall with pressure was within 12% of the measured one in two of them, but three times too small in YFe₂, and in 29 crystals whose d ln m/d ln V was 1 or more, another meta-GGA found no magnetic order in half, and typically differed by a factor of two in the rest."}, "notes": ["The remaining notes are on the crystal's structure and ground state.", "r²SCAN can give a metal moments that are too large, or that the real one lacks, and can choose the wrong order."], "caution": "The crystal's structure or ground state is in some doubt; see the notes after the results.", "values": {"log_moment_slope_with_log_volume": 0.63, "hydrostatic_bulk_modulus_GPa": 98.2}, "structure": {"cell": {"a": 3.049, "b": 15.444, "c": 4.77}, "sites": [["Ti", "4c", 0, 0.0512, 0.25], ["Ag", "4c", 0, 0.7183, 0.25], ["In", "4c", 0, 0.3855, 0.25]], "relaxed_in": "r²SCAN", "starting_structure": "a calculated one from the Alexandria database"}, "ground_state": {"method": "r²SCAN", "program": "dft", "energy_above_hull_meV_per_atom": 19, "magnetic_order": "antiferromagnetic", "kind_of_order_is_decided_in_this_method": false}, "notes_on_the_results": {"notes": ["With 2% less and more volume (steps of 0.02 in ln V), and the shape and atoms relaxed, in the same magnetic order, the pressure changes by +2.06 and −1.87 GPa, which is a bulk modulus of 98.2 GPa. Each 1% of volume changes a by 0.37%, b by 0.35% and c by 0.28%.", "The integral of the spin density's size, which is 0.46 μB per atom, changes by −1.25% when squeezed and by +1.26% when stretched, so d ln m/d ln V is 0.63.", "The remaining notes are on the crystal's structure and ground state.", "The magnetic order is undecided, since the lowest states are too close to rank with confidence."]}, "run_times": {"this_property": ["r²SCAN relaxation in a fixed cell, 8 runs (12 atoms, 432 k-points, spin-polarised): from 15 s (2 steps) to 39 s (3 steps) on 16 vCPUs, summing to 3.3 min."]}}